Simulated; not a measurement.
{"material": "an amorphous solid of 50.4% CaO, 27.3% Al₂O₃, 9.2% BaO, 2.2% Y₂O₃, 4.8% B₂O₃, 6.2% MgO by moles", "nominal_atomic_percent": {"Al": 18.02, "B": 3.15, "Ba": 3.04, "Ca": 16.63, "Mg": 2.04, "O": 55.66, "Y": 1.46}, "how_its_cells_were_made": "The learned potential PET-MAD-S 1.6 cooled 6 melts of about 97 atoms (starting temperature 3400 to 4200 K) at 95 to 110 K/ps, with its pressure corrected to DFT's, to 45% of their starting temperature, and then to 300 K in a few ps. VASP, in r²SCAN+rVV10 without spin, then relaxed each glass's atoms and volume at 0 K. Springs kept the hot anions from pairing. So fast a quench leaves more disorder than a real glass has, and the composition may really crystallise or unmix.", "cell": "Number 4 of 6. One cell's values scatter about the glass's.", "atoms_in_the_cell": {"Al": 17, "B": 3, "Ba": 3, "Ca": 16, "Mg": 2, "O": 54, "Y": 2}, "structure": {"method": "A learned potential's quench, last relaxed in r²SCAN+rVV10 by our DFT code.", "cubic_cell_side_angstrom": 10.979, "positions_angstrom": {"Al": [[7.61, 7.71, 6.19], [3.71, 4.73, 10.71], [4.18, 2.02, 0.15], [2.68, 0.3, 9.76], [3.15, 0.75, 6.7], [6.71, 4.82, 7.66], [8.55, 0.56, 4.88], [1.08, 8.86, 10.04], [7.33, 2.64, 5.61], [3.3, 9.27, 4.35], [0.18, 6.05, 5.16], [9.78, 3.94, 0.78], [2.54, 6.22, 4.61], [1.26, 3.08, 10.78], [10.32, 7.76, 7.69], [9.61, 9.57, 1.1], [5.11, 2.5, 8.48]], "B": [[2.58, 1.8, 4.25], [2.58, 6.77, 9.39], [7.0, 8.92, 0.07]], "Ba": [[4.07, 8.09, 0.88], [4.8, 7.9, 7.72], [7.29, 10.75, 8.57]], "Ca": [[10.86, 2.68, 5.05], [1.93, 8.84, 6.99], [0.95, 4.51, 7.86], [5.07, 0.17, 2.2], [9.76, 6.48, 2.59], [4.13, 3.54, 5.66], [5.62, 10.96, 5.3], [1.38, 4.3, 2.55], [7.11, 8.8, 3.4], [1.34, 0.47, 1.81], [10.91, 0.53, 7.58], [10.89, 9.14, 4.17], [4.73, 3.67, 2.67], [8.06, 1.71, 2.17], [8.09, 7.04, 9.3], [7.96, 4.84, 4.19]], "Mg": [[0.32, 5.73, 10.27], [10.13, 1.31, 10.82]], "O": [[0.25, 9.41, 0.45], [8.61, 2.7, 0.13], [5.7, 2.13, 1.2], [6.14, 3.39, 4.56], [1.6, 5.23, 5.83], [4.97, 5.18, 0.98], [2.03, 4.5, 9.91], [9.62, 0.3, 1.43], [0.25, 9.05, 8.48], [3.89, 1.59, 3.87], [10.67, 2.78, 7.23], [8.34, 4.6, 1.82], [2.27, 1.86, 5.63], [2.7, 9.51, 9.88], [4.71, 3.47, 10.01], [1.56, 2.16, 3.43], [10.31, 6.32, 8.67], [0.14, 2.78, 1.24], [9.36, 8.66, 2.56], [4.18, 1.21, 9.47], [10.83, 5.39, 1.1], [8.08, 7.06, 4.62], [1.03, 6.65, 3.69], [3.51, 10.2, 5.89], [6.27, 8.42, 9.99], [1.63, 7.18, 10.36], [10.12, 10.96, 5.33], [7.87, 3.92, 6.67], [6.8, 2.27, 8.92], [8.69, 8.29, 7.48], [2.93, 3.26, 0.85], [7.46, 1.01, 6.23], [2.13, 0.22, 7.97], [0.01, 7.58, 6.05], [3.39, 0.48, 0.74], [10.17, 4.85, 4.39], [10.62, 3.81, 9.98], [4.67, 1.57, 6.93], [5.12, 4.11, 7.52], [3.81, 6.37, 9.88], [8.68, 2.31, 4.4], [4.78, 9.36, 3.46], [6.4, 9.41, 1.19], [2.35, 6.93, 8.08], [1.26, 1.35, 10.29], [6.75, 6.49, 7.18], [1.9, 9.86, 3.5], [3.38, 4.94, 3.83], [8.39, 8.9, 10.89], [7.5, 4.91, 9.26], [6.51, 9.05, 5.99], [9.4, 0.89, 9.08], [7.35, 0.05, 3.68], [3.15, 7.72, 5.22]], "Y": [[8.93, 3.01, 8.64], [6.7, 3.88, 0.03]]}}, "density": {"method": "The volume that VASP's r²SCAN+rVV10 gave after the learned potential's quench.", "known_error": "It was 4% from the measured density (root mean square) in 45 oxide glasses and dense films.", "g_per_cm3": 3.31}, "thermal_conductivity": {"method": "Calculated by the harmonic theory of Allen and Feldman, in r²SCAN+rVV10 without spin, by our plane-wave PAW DFT code. That relaxed the cell's atoms again at its volume, to 0.003 eV/Å, and found its force constants by perturbation theory, at 500 eV and Γ. They were interpolated to 4×4×4 wavevectors, with the long-ranged forces of the Born charges. A mode's diffusivity sums its couplings to the others by the heat flux, and we gave that sum's delta function a Gaussian's standard deviation of 1.2 meV, which is four spacings of the lower half of the modes. The modes have Bose–Einstein statistics, and the structure is frozen at every temperature. Anharmonicity, the long free paths of sound waves, any electrons' heat and a film's interfaces are left out.", "known_error": "It usually reads low, and it failed its check on films. For about 55 bulk oxide glasses at room temperature, it gave a median 0.8 of the measured value, and 0.65 to 1.1 for eight in ten. About a quarter of those were measured as diffusivities, which we multiplied by our own heat capacities. For 19 oxide and nitride films the median was 0.8 too, but that range was 0.5 to 1.6, and it predicted the changes between one laboratory's films no better than assuming none. In–Zn and In–Ga–Zn oxides read 0.45 to 0.75, and no oxide of Hf or Zr could be checked. Other temperatures are nearly unchecked, and the cold values can be much lower still, as Si₃N₄'s was at 100 K.", "at_300_k_w_per_m_k": 0.846, "along_x_y_and_z_at_300_k_w_per_m_k": [0.839, 0.855, 0.845], "by_temperature_w_per_m_k": {"100 K": 0.429, "150 K": 0.601, "200 K": 0.716, "250 K": 0.793, "300 K": 0.846, "400 K": 0.913, "500 K": 0.95, "600 K": 0.972}}, "dielectric_response": {"method": "Perturbation theory in r²SCAN+rVV10 by our DFT code, on a shifted 2×2×2 mesh, with the ions' part from the harmonic modes at Γ. One soft mode can dominate that part in a cell.", "known_error": "These weren't themselves checked against measurements. In 356 oxide cells both constants were a median 2% above those of a method in VASP, whose static constant erred by about 25% against measured oxides. That one was 1.6 to 1.8 times too high for five of nine films with much La or Zr, and only 0.4 to 0.6 of the four highest measured constants, those of Nb₂O₅, SrTa₂O₆, LaLuO₃ and a bismuth borate.", "electronic_dielectric_constant": 2.97, "static_dielectric_constant": 10.7, "mean_born_charges_e": {"Al": 2.52, "B": 1.99, "Ba": 2.63, "Ca": 2.32, "Mg": 1.93, "O": -1.94, "Y": 3.41}}, "run_times": ["r²SCAN+rVV10 relaxation, perturbation theory with a field and Allen–Feldman sums in our DFT code (97 atoms): 430 s on 16 vCPUs (AMD EPYC)."]}